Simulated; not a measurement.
{"formula": "CsAgInF6", "space_group": "Imma", "property": "magnetic ground state among collinear orders", "method": {"name": "r²SCAN", "program": "dft", "known_error": "On insulators without a U in our tests, it told rightly whether a magnet has a net moment or is an antiferromagnet in 124 of 135, missed measured ordered moments by 0.4 μB on average, and gave an order to 9 of 22 that really have none. Its competing phases and elements may have used any of our builds. Put on one zero, their energies agreed within 0.13 meV per atom in nine of ten, but about one magnetic run in fifty ended in another state."}, "notes": ["The moments are spins alone, and a site's is that within a sphere whose radius is about 0.4 of its atom's shortest bond."], "caution": "Some of these results are doubtful; see the notes after them.", "values": {"magnetic_order": "antiferromagnetic", "kind_of_order_is_decided_in_this_method": true, "net_moment_μB_per_formula_unit": 0.0, "site_moments_μB": {"Ag": [0.49, -0.49]}, "list_of_orders": [{"order": "spins opposed in all of the Ag–Ag pairs at 3.69 Å and half at 6.90 Å", "energy_meV_per_magnetic_atom": -51}, {"order": "spins opposed in all of the Ag–Ag pairs at 3.69 Å and none at 6.90 Å", "energy_meV_per_magnetic_atom": -51}, {"order": "the ground state's order (spins opposed in all of the Ag–Ag pairs at 3.69 Å and all at 6.90 Å)", "energy_meV_per_magnetic_atom": -51}, {"order": "spins opposed in half of the Ag–Ag pairs at 3.69 Å and half at 6.90 Å", "energy_meV_per_magnetic_atom": -27}, {"order": "parallel spins", "energy_meV_per_magnetic_atom": 0}]}, "structure": {"cell": {"a": 7.544, "b": 8.098, "c": 11.085}, "sites": [["Cs", "4e", 0, 0.25, 0.6425], ["Ag", "4c", 0.25, 0.25, 0.25], ["In", "4a", 0, 0, 0], ["F", "4e", 0, 0.25, 0.3218], ["F", "4e", 0, 0.25, 0.9526], ["F", "16j", 0.196, 0.0272, 0.1278]], "relaxed_in": "r²SCAN", "starting_structure": "a calculated one from the Materials Project"}, "ground_state": {"method": "r²SCAN", "program": "dft", "energy_above_hull_meV_per_atom": 36}, "notes_on_the_results": {"notes": ["By their coarse meshes of k-points, the list's energies can be several meV off.", "Started from a learned potential's guess instead, DFT relaxes the crystal into another form, with space group C2/c and 18.80 Å³ per atom, which is 5 meV per atom lower. That form is antiferromagnetic, with moments of up to 0.53 μB within atomic spheres.", "Spins are opposed in all of the Ag–Ag pairs at 3.77 Å. The spins form alternating (101) layers, 3.1 Å apart.", "This is the lowest state found from nine collinear starts. The list's distances and energies, per Ag, are from rougher runs with fewer k-points, on the structure relaxed from parallel spins. With the two compared states relaxed and with the full k-points, this state lies 67 meV per Ag below parallel spins. The list leaves out further states, from −27 up.", "Without a U, the gap in r²SCAN of a compound with moments on an open d shell can be several times too narrow."]}}